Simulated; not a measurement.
{"formula": "Sc3Pd2CuIn3", "space_group": "P-62m", "property": "relaxed structure and formation energy", "method": {"name": "r²SCAN", "program": "dft", "known_error": "On alloys and other crystals with few anions or none in our tests, it missed measured formation enthalpies by 0.05 eV per atom and volumes by 1.5% on average. Its competing phases and elements may have used one too. Put on one zero, their energies agreed within 0.13 meV per atom in nine of ten, but about one magnetic run in fifty ended in another state."}, "notes": ["A learned potential took the relaxation's first steps, and DFT finished it. No distortion of lower symmetry was looked for, except any that an order of spins or orbitals brings, so the crystal may be unstable against one.", "The hull is built from a list of measured and predicted phases of these elements, in the same method. Most of those were relaxed by a learned potential and then loosely by DFT, which in a few left the potential's cell as it was.", "In our tests the cohesive energies of 22 transition metals missed by 0.4 eV per atom on average, and a compound carries its elements' errors in proportion.", "The states at the Fermi level are averaged over about 0.1 eV.", "The formation energy is relative to hcp Sc (ferromagnetic in r²SCAN, unlike the real metal; the moments lower that metal by about 40 meV per Sc atom), fcc Pd (ferromagnetic in r²SCAN, unlike the real metal; the moments lower that metal by about 10 meV per Pd atom), fcc Cu and tetragonal In.", "Our list of phases has no other structure of this formula, so none was compared."], "structure": {"cell": {"a": 7.619, "c": 3.382}, "sites": [["Sc", "3f", 0.3988, 0, 0], ["Pd", "2d", "1/3", "2/3", 0.5], ["Cu", "1a", 0, 0, 0], ["In", "3g", 0.7324, 0, 0.5]], "relaxed_in": "r²SCAN", "before_relaxation": {"source": "a calculated one from the Open Quantum Materials Database", "space_group": "P-62m", "cell": {"a": 7.608, "c": 3.453}, "sites": [["Sc", "3f", 0.3989, 0, 0], ["Pd", "2d", "1/3", "2/3", 0.5], ["Cu", "1a", 0, 0, 0], ["In", "3g", 0.7333, 0, 0.5]]}}, "values": {"formation_energy_eV_per_atom": -0.711, "energy_above_hull_meV_per_atom": 0, "cohesive_energy_eV_per_atom": 4.2, "band_gap_eV": 0.0, "states_at_fermi_level_per_eV_per_atom": 0.47, "unenhanced_sommerfeld_coefficient_mJ_per_K2_per_mol_of_atoms": 1.12, "density_g_per_cm3": 7.38, "volume_Å3_per_atom": 18.89, "magnetic_order": "none", "dimensions_of_bonding": 3, "is_polar": false, "nearest_neighbours_Å": {"Cu–In": 2.65, "Pd–In": 2.82, "Sc–Pd": 2.88}, "neighbours": {"Sc": "4 Pd at 2.88 Å, 1 Cu at 3.04 Å, 6 In (2 at 3.05 and 4 at 3.17 Å) and 2 Sc at 3.38 Å", "Pd": "3 In at 2.82 Å, 6 Sc at 2.88 Å and 2 Pd at 3.38 Å", "Cu": "6 In at 2.65 Å and 3 Sc at 3.04 Å", "In": "2 Cu at 2.65 Å, 2 Pd at 2.82 Å, 6 Sc (2 at 3.05 and 4 at 3.17 Å) and 2 In at 3.38 Å"}, "shortest_distances_of_other_pairs_Å": {"Cu–Cu": 3.38}, "lowest_mixture_of_other_formulas": [{"formula": "ScPdIn", "space_group": "P-62m", "share_of_atoms": 0.417, "formation_energy_eV_per_atom": -0.814, "structure_is_by_analogy": true}, {"formula": "Sc5Pd2In4", "space_group": "Pbam", "share_of_atoms": 0.229, "formation_energy_eV_per_atom": -0.746, "structure_is_by_analogy": true}, {"formula": "Sc3Pd2In4", "space_group": "P-6", "share_of_atoms": 0.188, "formation_energy_eV_per_atom": -0.724, "structure_is_by_analogy": true}, {"formula": "ScCu4In", "space_group": "F-43m", "share_of_atoms": 0.167, "formation_energy_eV_per_atom": -0.3, "structure_is_from": "the Materials Project"}], "energy_above_that_mixture_meV_per_atom": -15}, "notes_on_the_results": {"notes": ["The relaxed crystal is itself among the listed phases, one from OQMD.", "No lower state came from starting with parallel or opposed spins."]}, "run_times": {"relaxation_and_ground_state": ["The learned potential PET-MAD, first guess at the structure, which DFT may not use (9 atoms): 9 s on 4 vCPUs (Intel Xeon).", "r²SCAN single point, 10 runs (9 atoms): from 10 s (275 k-points, light settings) to 35 s (275 k-points, spin-polarised, light settings) on 4 vCPUs, summing to 3.6 min.", "r²SCAN single point, 4 runs (18 atoms, spin-polarised, light settings): from 18 s (150 k-points) to 53 s (198 k-points) on 16 vCPUs (AMD EPYC), summing to 2.2 min.", "r²SCAN relaxation (9 atoms, 275 k-points, 5 steps): 26 s on 4 vCPUs (AMD EPYC).", "r²SCAN relaxation (9 atoms, 735 k-points, 5 steps): 24 s on 16 vCPUs (AMD EPYC).", "r²SCAN single point with band energies (9 atoms, 300 k-points, bands at 140 k-points): 13 s on 16 vCPUs (AMD EPYC).", "Together these used 62 vCPU-minutes."]}}